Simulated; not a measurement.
{"formula": "C8H4O8Pb2", "space_group": "P-1", "property": "electric field gradients and quadrupole couplings", "method": {"name": "r²SCAN+rVV10", "program": "dft", "known_error": "In our tests on 74 crystals, 83 quadrupole couplings of various elements lay typically 10% from the measured ones, and within 25% four times in five, though small ones can be far off."}, "notes": ["The gradients are for atoms at rest. Vzz is the tensor's principal value of largest size. A coupling is the size of eQVzz/h, for the isotope's tabulated quadrupole moment Q (Stone, IAEA, INDC(NDS)-0833, 2021). A site's number counts its element's sites in the structure's order.", "Spin–orbit coupling is left out, which can move the gradients at and beside Pb. In our tests it moved some heavy elements' by next to nothing, and Bi's in Bi₂Se₃ by over half.", "We haven't compared a gradient at Pb1 and Pb2 with measurement, so the known error doesn't cover it.", "Our tests had no ²H. Where water or a CH₃, NH₃ or NH₄ group turns, a measured coupling is an average, and can be far smaller.", "The remaining notes are on the crystal's structure and ground state.", "The gap in r²SCAN+rVV10 is typically 20 to 30% too narrow, by our tests.", "With spin–orbit coupling a gap in r²SCAN+rVV10 is usually too narrow, so it needn't be nearer the real one than the gap without."], "caution": "Some of these results are doubtful; see the notes after them.", "values": {"sites": {"Pb1": {"Vzz_1e21_V_per_m2": 8.65, "asymmetry": 0.72}, "Pb2": {"Vzz_1e21_V_per_m2": 9.07, "asymmetry": 0.4}, "H1": {"Vzz_1e21_V_per_m2": 2.76, "asymmetry": 0.04, "isotope": "2H", "quadrupole_coupling_size_MHz": 0.19, "highest_NQR_line_MHz": 0.145}, "H2": {"Vzz_1e21_V_per_m2": 2.59, "asymmetry": 0.05, "isotope": "2H", "quadrupole_coupling_size_MHz": 0.179, "highest_NQR_line_MHz": 0.136}, "H3": {"Vzz_1e21_V_per_m2": 2.62, "asymmetry": 0.05, "isotope": "2H", "quadrupole_coupling_size_MHz": 0.181, "highest_NQR_line_MHz": 0.138}, "H4": {"Vzz_1e21_V_per_m2": 2.7, "asymmetry": 0.03, "isotope": "2H", "quadrupole_coupling_size_MHz": 0.187, "highest_NQR_line_MHz": 0.142}, "C1": {"Vzz_1e21_V_per_m2": 4.08, "asymmetry": 0.44}, "C2": {"Vzz_1e21_V_per_m2": -0.6, "asymmetry": 0.51}, "C3": {"Vzz_1e21_V_per_m2": 3.94, "asymmetry": 0.33}, "C4": {"Vzz_1e21_V_per_m2": -1.05, "asymmetry": 0.14}, "C5": {"Vzz_1e21_V_per_m2": 4.0, "asymmetry": 0.43}, "C6": {"Vzz_1e21_V_per_m2": -0.89, "asymmetry": 0.39}, "C7": {"Vzz_1e21_V_per_m2": -0.79, "asymmetry": 0.81}, "C8": {"Vzz_1e21_V_per_m2": 4.1, "asymmetry": 0.4}, "O1": {"Vzz_1e21_V_per_m2": -12.3, "asymmetry": 0.38, "Vzz_axis": "at 87° to its shortest bond (to C)", "isotope": "17O", "quadrupole_coupling_size_MHz": 7.6, "highest_NQR_line_MHz": 2.22}, "O2": {"Vzz_1e21_V_per_m2": -11.3, "asymmetry": 0.68, "Vzz_axis": "at 88° to its shortest bond (to C)", "isotope": "17O", "quadrupole_coupling_size_MHz": 7.0, "highest_NQR_line_MHz": 1.95}, "O3": {"Vzz_1e21_V_per_m2": -10.7, "asymmetry": 0.79, "Vzz_axis": "at 87° to its shortest bond (to C)", "isotope": "17O", "quadrupole_coupling_size_MHz": 6.64, "highest_NQR_line_MHz": 1.82}, "O4": {"Vzz_1e21_V_per_m2": -12.6, "asymmetry": 0.41, "Vzz_axis": "at 89° to its shortest bond (to C)", "isotope": "17O", "quadrupole_coupling_size_MHz": 7.77, "highest_NQR_line_MHz": 2.26}, "O5": {"Vzz_1e21_V_per_m2": -11.6, "asymmetry": 0.54, "Vzz_axis": "at 85° to its shortest bond (to C)", "isotope": "17O", "quadrupole_coupling_size_MHz": 7.17, "highest_NQR_line_MHz": 2.05}, "O6": {"Vzz_1e21_V_per_m2": -10.9, "asymmetry": 0.74, "Vzz_axis": "at 90° to its shortest bond (to C)", "isotope": "17O", "quadrupole_coupling_size_MHz": 6.74, "highest_NQR_line_MHz": 1.86}, "O7": {"Vzz_1e21_V_per_m2": -10.4, "asymmetry": 0.96, "Vzz_axis": "at 89° to its shortest bond (to C)", "isotope": "17O", "quadrupole_coupling_size_MHz": 6.46, "highest_NQR_line_MHz": 1.72}, "O8": {"Vzz_1e21_V_per_m2": -12.9, "asymmetry": 0.44, "Vzz_axis": "at 89° to its shortest bond (to C)", "isotope": "17O", "quadrupole_coupling_size_MHz": 7.99, "highest_NQR_line_MHz": 2.31}}}, "structure": {"cell": {"a": 7.847, "b": 8.142, "c": 8.697, "alpha": 72.39, "beta": 65.39, "gamma": 73.71}, "sites": [["Pb", "2i", 0.1039, 0.1926, 0.2864], ["Pb", "2i", 0.2957, 0.7093, 0.0774], ["H", "2i", 0.0477, 0.4045, 0.7293], ["H", "2i", 0.2058, 0.1512, 0.9099], ["H", "2i", 0.3881, 0.1648, 0.5205], ["H", "2i", 0.4752, 0.3883, 0.6229], ["C", "2i", 0.131, 0.0617, 0.6749], ["C", "2i", 0.1918, 0.3797, 0.6339], ["C", "2i", 0.2, 0.5039, 0.4632], ["C", "2i", 0.2649, 0.1813, 0.6389], ["C", "2i", 0.2811, 0.4824, 0.8494], ["C", "2i", 0.3268, 0.1746, 0.7876], ["C", "2i", 0.3333, 0.372, 0.7197], ["C", "2i", 0.5026, 0.9603, 0.1994], ["O", "2i", 0.0097, 0.026, 0.8231], ["O", "2i", 0.1242, 0.6628, 0.4623], ["O", "2i", 0.1486, -0.0038, 0.5512], ["O", "2i", 0.1564, 0.6169, 0.8545], ["O", "2i", 0.2833, 0.4437, 0.3272], ["O", "2i", 0.3644, 0.9191, 0.1894], ["O", "2i", 0.3695, 0.4272, 0.9557], ["O", "2i", 0.5031, 0.1139, 0.2025]], "relaxed_in": "r²SCAN+rVV10", "starting_structure": "a measured one from the Crystallography Open Database"}, "ground_state": {"method": "r²SCAN+rVV10", "program": "dft", "energy_above_hull_meV_per_atom": 159, "magnetic_order": "none"}, "notes_on_the_results": {"notes": ["By Löwdin's projections, O1's p orbital along the axis of Vzz holds 1.79 electrons, and the two across it 1.50 each on average; O4's p orbital along the axis of Vzz holds 1.80 electrons, and the two across it 1.50 each on average; O8's p orbital along the axis of Vzz holds 1.82 electrons, and the two across it 1.50 each on average. These counts move charge from anions to cations, so they compare only between sites with like neighbours, and to about 0.03 electron. In our tests such counts followed large changes of a gradient, but not always those of about 10%.", "Where the asymmetry is near 1, Vzz's sign and axis say little."]}, "run_times": {"this_property": ["r²SCAN+rVV10 single point with electric field gradients (44 atoms, 100 k-points): 28 s on 16 vCPUs (AMD EPYC).", "r²SCAN+rVV10 single point (44 atoms, 100 k-points): 46 s on 16 vCPUs (AMD EPYC).", "Together these used 20 vCPU-minutes."]}}